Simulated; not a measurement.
{"formula": "K2InCl5·H2O", "space_group": "Pnma", "property": "electronic permittivity and Born charges", "method": {"name": "HSE06 perturbation theory, with the ions held, on the structure from r²SCAN", "program": "dft", "known_error": "In our tests of HSE06 on 19 crystals without moments, the electronic permittivity was typically 2% from the measured one, and at worst 35% too low, but no tested crystal was molecular or hydrogen-bonded."}, "notes": ["The indices and the reflectance, at normal incidence, hold well below the gap and above the vibrations, and the polarisability is by Clausius and Mossotti's relation. A single permittivity is a mean over directions, and the single index and the reflectance follow from the mean electronic permittivity. The principal indices are listed lowest first, and the birefringence is their spread.", "Tensors have x along a and y in the plane of a and b, and a Born tensor is that of the atom at its site's listed position, with a row for each direction of the field. An element's sites are numbered in the structure's order.", "The structure's stability wasn't tested in HSE06.", "The remaining notes are on the crystal's structure and ground state.", "The gap in r²SCAN is typically 20 to 30% too narrow, by our tests."], "caution": "Some of these results are doubtful; see the notes after them.", "structure": {"cell": {"a": 14.017, "b": 9.55, "c": 7.54}, "sites": [["K", "8d", 0.1522, 0.002, 0.1205], ["In", "4c", 0.3906, 0.25, 0.1911], ["O", "4c", 0.0223, 0.25, 0.4655], ["H", "8d", 0.0424, 0.1677, 0.5333], ["Cl", "4c", 0.2439, 0.25, 0.3782], ["Cl", "4c", 0.2935, 0.25, 0.9108], ["Cl", "4c", 0.4939, 0.25, 0.4662], ["Cl", "8d", 0.1033, 0.4876, 0.6945]], "relaxed_in": "r²SCAN", "starting_structure": "a measured one from the Crystallography Open Database"}, "values": {"electronic_permittivity": 2.55, "refractive_index": 1.6, "principal_refractive_indices": [1.577, 1.592, 1.619], "birefringence": 0.042, "reflectance_below_the_gap": 0.053, "electronic_polarisability_Å3_per_formula_unit": 20.5, "electronic_permittivity_tensor": [[2.49, 0, 0], [0, 2.62, 0], [0, 0, 2.53]], "born_charges_e": [{"site": "K", "mean": 1.21, "tensor": [[1.21, 0.07, 0.07], [0.03, 1.22, 0.06], [0.06, 0.07, 1.2]]}, {"site": "In", "mean": 3.06, "tensor": [[2.94, 0, 0.12], [0, 3.21, 0], [0.06, 0, 3.03]]}, {"site": "O", "mean": -1.34, "tensor": [[-1.35, 0, -0.42], [0, -1.56, 0], [-0.35, 0, -1.12]]}, {"site": "H", "mean": 0.67, "tensor": [[0.48, -0.33, 0.17], [-0.3, 0.99, -0.49], [0.13, -0.46, 0.54]]}, {"site": "Cl1", "mean": -1.07, "tensor": [[-1.22, 0, 0.24], [0, -0.93, 0], [0.26, 0, -1.06]]}, {"site": "Cl2", "mean": -1.08, "tensor": [[-0.9, 0, -0.24], [0, -0.92, 0], [-0.24, 0, -1.42]]}, {"site": "Cl3", "mean": -1.08, "tensor": [[-1.15, 0, -0.33], [0, -0.94, 0], [-0.28, 0, -1.13]]}, {"site": "Cl4", "mean": -1.13, "tensor": [[-0.85, -0.2, -0.06], [-0.2, -1.65, -0.21], [-0.08, -0.2, -0.9]]}]}, "ground_state": {"method": "r²SCAN", "program": "dft", "energy_above_hull_meV_per_atom": 0, "magnetic_order": "none"}, "notes_on_the_results": {"notes": ["Those differ slightly, which adds to the error of any difference between the runs, and can by itself fail a check.", "The field's k-mesh was a little too coarse. So HSE06's response is corrected by two thirds of the change that r²SCAN shows from that mesh to a converged one, since HSE06's electronic permittivity changed by about that share in our tests. Uncorrected, the mean electronic permittivity is 2.54."]}, "run_times": {"this_property": ["HSE06 single point (44 atoms, 4 k-points): 33 s on 16 vCPUs (Intel Xeon).", "HSE06 DFPT permittivity and Born charges with their ground state (44 atoms, 4 k-points): 25 min on 32 vCPUs (Intel Xeon).", "r²SCAN DFPT permittivity and Born charges with their ground state (44 atoms, 4 k-points): 2.5 min on 16 vCPUs (Intel Xeon).", "r²SCAN DFPT permittivity and Born charges with their ground state (44 atoms, 12 k-points, further k-points of its own for the field's response): 43 s on 16 vCPUs (Intel Xeon).", "Together these used 14 vCPU-hours."]}}